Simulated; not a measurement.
{"formula": "LaAgAu", "space_group": "P-6m2", "property": "relaxed structure and formation energy", "method": {"name": "r²SCAN", "program": "our DFT code", "known_error": "On alloys and other crystals with few anions or none in our tests, it missed measured formation enthalpies by 0.05 eV per atom and volumes by 1.5% on average. Its competing phases and elements may have used any of our builds. Put on one zero, their energies agreed within 0.13 meV per atom in nine of ten, but about one magnetic run in fifty ended in another state."}, "notes": ["A learned potential took the relaxation's first steps, and DFT finished it. No distortion of lower symmetry was looked for, except any that an order of spins or orbitals brings, so the crystal may be unstable against one.", "The values with spin–orbit coupling rest on a further run, with no atom moved. All the others leave it out. In our tests on six compounds, our DFT code and VASP differed by 0.01 eV per atom on average in the coupling's effect on the formation energy.", "The hull is built from a list of measured and predicted phases of these elements, in the same method. Most of those were relaxed by a learned potential and then loosely by DFT, which in a few left the potential's cell as it was.", "In our tests the cohesive energies of 22 transition metals missed by 0.4 eV per atom on average, and a compound carries its elements' errors in proportion.", "The states at the Fermi level are averaged over about 0.1 eV.", "The formation energy is relative to double hcp La, fcc Ag and fcc Au."], "values": {"formation_energy_eV_per_atom": -0.615, "energy_above_hull_meV_per_atom": 20, "cohesive_energy_eV_per_atom": 4.02, "band_gap_eV": 0.0, "states_at_fermi_level_per_eV_per_atom": 0.73, "unenhanced_sommerfeld_coefficient_mJ_per_K2_per_mol_of_atoms": 1.73, "density_g_per_cm3": 10.03, "volume_Å3_per_atom": 24.49, "magnetic_order": "none", "formation_energy_with_spin_orbit_eV_per_atom": -0.627, "band_gap_with_spin_orbit_eV": 0.0, "states_at_fermi_level_with_spin_orbit_per_eV_per_atom": 0.74, "dimensions_of_bonding": 3, "is_polar": false, "nearest_neighbours_Å": {"Ag–Au": 2.75, "La–Au": 3.33}, "neighbours": {"La": "6 Au at 3.33 Å, 6 Ag at 3.33 Å and 2 La at 3.75 Å", "Ag": "3 Au at 2.75 Å and 6 La at 3.33 Å", "Au": "3 Ag at 2.75 Å and 6 La at 3.33 Å"}, "shortest_distances_of_other_pairs_Å": {"Ag–Ag": 3.75, "Au–Au": 3.75}, "lowest_mixture_of_other_formulas": [{"formula": "La3Ag4Au2", "space_group": "P-62m", "share_of_atoms": 0.667, "formation_energy_eV_per_atom": -0.545, "structure_is_from": "our own calculations"}, {"formula": "La3AgAu5", "space_group": "Cmcm", "share_of_atoms": 0.333, "formation_energy_eV_per_atom": -0.803, "structure_is_by_analogy": true}], "energy_above_that_mixture_meV_per_atom": 16}, "structure": {"cell": {"a": 4.758, "c": 3.748}, "sites": [["La", "1a", 0, 0, 0], ["Ag", "1d", "1/3", "2/3", 0.5], ["Au", "1f", "2/3", "1/3", 0.5]], "relaxed_in": "r²SCAN", "before_relaxation": {"source": "a calculated one from the Alexandria database", "space_group": "P-6m2", "cell": {"a": 4.807, "c": 3.725}, "sites": [["La", "1a", 0, 0, 0], ["Ag", "1d", "1/3", "2/3", 0.5], ["Au", "1f", "2/3", "1/3", 0.5]]}}, "notes_on_the_results": {"notes": ["The crystal lies 20 meV per atom above another structure of this formula, one from our own calculations in space group P-62m. That structure has a formation energy of −0.636 eV per atom and 24.2 Å³ per atom, and is listed with 9 atoms in its primitive cell. On its own mesh of k-points, that structure's gap is zero in r²SCAN.", "No lower state came from starting with parallel or opposed spins."]}, "run_times": {"relaxation_and_ground_state": ["The learned potential PET-MAD, first guess at the structure, which DFT may not use (3 atoms): 11 s on 4 vCPUs (AMD EPYC).", "Our DFT code, r²SCAN single point, 9 runs: from 6 s (3 atoms, 768 k-points, light settings) to 55 s (6 atoms, 384 k-points, spin-polarised, light settings) on 4 vCPUs (Intel Xeon), summing to 2.9 min.", "Our DFT code, r²SCAN relaxation (3 atoms, 640 k-points, 5 steps): 7 s on 4 vCPUs (AMD EPYC).", "Our DFT code, r²SCAN relaxation (3 atoms, 3,528 k-points, 4 steps): 15 s on 16 vCPUs (Intel Xeon).", "Our DFT code, r²SCAN single point with band energies (3 atoms, 704 k-points, bands at 248 k-points): 21 s on 4 vCPUs (Intel Xeon).", "Our DFT code, r²SCAN single point with density of states (3 atoms, 2,160 k-points): 20 s on 4 vCPUs (Intel Xeon).", "Our DFT code, r²SCAN+SOC single point with density of states (3 atoms, 2,160 k-points): 16 s on 16 vCPUs (Intel Xeon).", "Together these used 24 vCPU-minutes."]}}